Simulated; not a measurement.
{"film": "amorphous In–Ga oxide (In:Ga = 3:1)", "defect": "none", "method": "Plane-wave PAW DFT in VASP 6.6.1, with the potentials In_d, Ga_d_GW, Zn, O and H, at 450 eV, in a periodic amorphous cell of about 72 metal atoms, made self-consistent at the one k-point (¼, ¼, ¼). Each run begins with a rough one in PBEsol, which in a charged cell gives a BRMIX warning, as it starts from neutral atoms. Every run is a single point at a structure that r²SCAN relaxed in our DFT code, in a cell that a learned potential had quenched. r²SCAN and LAK are meta-GGAs, and HSE06 is a screened hybrid. A quadrupole coupling, as NMR sees it, is C_Q = eQV_zz/h, where V_zz is the largest principal value in size of the electric field gradient at the nucleus, with the atoms at rest and no spin. η is that tensor's asymmetry, from 0 to 1, and near 1 the sign of C_Q means little. Q is 2.85783 for ²H, −25.58 for ¹⁷O, 772 for ¹¹⁵In, 107 for ⁷¹Ga and 122 for ⁶⁷Zn, in mb (Pyykkö, Mol. Phys. 116, 1328, 2018), the last good to 8%. The cores are frozen, so their polarisation is left out. Semicore r²SCAN frees the s and p shells under the metals' d shells, with their _sv_GW potentials at 520 eV. In, Ga and Zn count as bonded to O within 2.65, 2.35 and 2.5 Å, and to H within 2.45, 2.2 and 2.25, and H to O within 1.3.", "film's_making": "The film is modelled by 8 cubic, periodic and stoichiometric cells of 180 atoms, with no surface and no hydrogen of their own. A learned potential cooled each from a melt, at 10 K/ps from 1,900 to 700 K, at no pressure. r²SCAN relaxed the cells to zero pressure, though a cube keeps a shear stress of about 1 GPa, and aged them: it put a vacancy (neutral, and +2) or a proton at each O, or a hydride beside each metal atom, relaxed, undid that and relaxed again, and kept any form that was over 0.04 eV lower with no O–O or metal–metal bond. A wider search can still find lower ones. A sputtered or ALD film isn't made so, and its structure may differ.", "known_errors": "Against PySCF's r²SCAN with all electrons in 11 small molecules, the gradients at In, Ga and Zn were on average 10 to 12% too small with the usual potentials, and 2 to 4% with semicore ones, which free the next s and p shells. With either they were about 4% too small at O, and 3% too large at H. In four cells of amorphous InGaZnO₄, semicore potentials raised In's by 10%, Ga's by 9% and Zn's by 4%. No value here is corrected for that. In five defects' cells with the usual potentials, a cutoff of 600 eV or four k-points moved an element's in r²SCAN by under 1% on average. No larger cell was tried, and no second code has repeated a film.", "lab_check": "Against seven measured couplings of Zn, Ga and O in crystalline oxides and hydroxides, r²SCAN's median miss was 20%, which misses our bar of 15%, LAK's 20% and HSE06's 18%. r²SCAN's were 20 to 26% too small at three Ga, 43% at the one Zn, and up to 17% too large at three O. With semicore potentials, which we tried afterwards, its median miss was 18%. We found none at In or H, or in a film.", "series": "Quadrupole couplings: perfect cells of amorphous In–Ga oxide (In:Ga = 3:1)", "cell": {"name": "cell 6", "atoms": "In54 Ga18 O108", "side_Å": 13.28, "film's_density_g/cm³": 6.51}, "¹¹⁵In": {"columns": "the atom (and its neighbours), its shortest and longest bonds in Å, C_Q in MHz in r²SCAN, LAK, HSE06 and semicore r²SCAN, and η in r²SCAN", "rows": ["0 (5 O) 2.09 2.22 152 148 161 166 0.33", "1 (5 O) 2.05 2.46 -97 -96 -102 -98 0.92", "2 (6 O) 2.09 2.31 217 215 227 240 0.42", "3 (5 O) 2.06 2.27 357 353 375 400 0.31", "4 (6 O) 2.12 2.36 -125 -124 -133 -131 0.74", "5 (5 O) 2.02 2.26 -373 -369 -394 -409 0.74", "6 (5 O) 2.06 2.23 -246 -242 -259 -273 0.77", "7 (6 O) 2.13 2.33 -170 -169 -181 -179 0.79", "8 (5 O) 2.04 2.30 -183 -183 -194 -205 0.40", "9 (5 O) 2.09 2.23 171 169 182 191 0.68", "10 (5 O) 2.11 2.22 203 200 213 232 0.70", "11 (6 O) 2.09 2.25 145 144 154 160 0.50", "12 (5 O) 2.11 2.19 258 255 269 282 0.49", "13 (5 O) 2.02 2.24 307 303 322 346 0.60", "14 (5 O) 2.02 2.27 -287 -285 -303 -300 0.41", "15 (6 O) 2.09 2.25 -109 -109 -117 -127 0.50", "16 (5 O) 2.05 2.30 -268 -266 -282 293 0.95", "17 (6 O) 2.01 2.37 -248 -249 -259 -253 0.44", "18 (6 O) 2.12 2.19 100 98 106 105 0.56", "19 (6 O) 2.15 2.24 135 134 142 146 0.23", "20 (6 O) 2.04 2.33 240 239 253 256 0.96", "21 (5 O) 2.04 2.20 283 280 296 308 0.80", "22 (6 O) 2.05 2.34 -254 -253 -267 -272 0.18", "23 (5 O) 2.10 2.19 272 268 287 298 0.31", "24 (6 O) 2.07 2.53 -175 -173 -183 -185 0.97", "25 (5 O) 2.06 2.25 228 226 240 254 0.55", "26 (6 O) 2.12 2.36 -152 -150 -160 -162 0.69", "27 (6 O) 2.19 2.37 171 170 179 195 0.69", "28 (5 O) 2.08 2.17 251 246 263 274 0.38", "29 (5 O) 2.09 2.22 198 196 208 233 0.72", "30 (6 O) 2.09 2.37 112 110 117 111 0.40", "31 (5 O) 2.07 2.28 -267 -266 -283 -284 0.70", "32 (6 O) 2.08 2.34 115 114 119 132 0.75", "33 (6 O) 2.11 2.45 193 190 205 210 0.38", "34 (6 O) 2.10 2.27 189 186 200 208 0.57", "35 (6 O) 2.10 2.32 229 226 240 240 0.55", "36 (5 O) 2.12 2.27 -111 -107 -118 -130 0.51", "37 (6 O) 2.09 2.36 170 168 179 177 0.58", "38 (5 O) 2.07 2.13 236 234 245 252 0.76", "39 (6 O) 2.13 2.33 -104 -104 -108 -111 0.45", "40 (5 O) 2.05 2.21 239 236 253 277 0.50", "41 (5 O) 2.00 2.23 241 240 254 256 0.11", "42 (6 O) 2.11 2.25 148 146 155 153 0.69", "43 (6 O) 2.04 2.64 227 226 239 241 0.42", "44 (6 O) 2.13 2.35 78 78 82 80 0.61", "45 (5 O) 2.02 2.32 272 271 288 282 0.85", "46 (6 O) 2.08 2.56 -174 -174 -182 186 0.91", "47 (6 O) 2.12 2.29 -166 -164 -175 -182 0.35", "48 (6 O) 2.14 2.32 127 126 133 140 0.18", "49 (5 O) 2.06 2.32 133 132 140 138 0.15", "50 (6 O) 2.13 2.49 242 239 253 272 0.35", "51 (5 O) 2.03 2.26 -258 -256 -272 -282 0.20", "52 (4 O) 2.04 2.14 345 341 365 385 0.34", "53 (7 O) 2.09 2.35 -186 -184 -197 -202 0.62"], "mean_size_of_C_Q_MHz": {"all": {"r²SCAN": 203, "LAK": 201, "HSE06": 213, "semicore r²SCAN": 220}, "the 25 with 5 O": {"r²SCAN": 236, "LAK": 233, "HSE06": 248, "semicore r²SCAN": 258}, "the 27 with 6 O": {"r²SCAN": 167, "LAK": 166, "HSE06": 176, "semicore r²SCAN": 180}}}, "⁷¹Ga": {"columns": "the atom (and its neighbours), its shortest and longest bonds in Å, C_Q in MHz in r²SCAN, LAK, HSE06 and semicore r²SCAN, and η in r²SCAN", "rows": ["54 (4 O) 1.82 1.87 -6.0 -6.1 -6.3 -7.1 0.75", "55 (4 O) 1.78 1.93 20.8 20.8 21.5 22.4 0.97", "56 (4 O) 1.82 1.88 11.8 11.8 12.2 13.2 0.82", "57 (5 O) 1.86 1.98 9.5 9.4 9.7 -10.2 0.94", "58 (6 O) 1.90 2.16 12.7 12.7 13.2 13.4 0.70", "59 (4 O) 1.82 1.89 13.2 13.4 13.6 14.3 0.83", "60 (4 O) 1.83 1.93 -11.8 -11.8 -12.2 -12.3 0.54", "61 (4 O) 1.81 1.91 -24.5 -24.5 -25.8 -26.9 0.64", "62 (4 O) 1.84 1.88 -13.9 -13.9 -14.5 -14.9 0.52", "63 (6 O) 1.92 2.05 12.3 12.4 12.5 12.8 0.45", "64 (4 O) 1.83 1.92 15.5 15.7 16.1 16.4 0.56", "65 (5 O) 1.86 2.00 21.2 -21.4 21.9 22.8 0.99", "66 (5 O) 1.88 2.05 -19.8 -19.9 -20.4 21.2 0.96", "67 (5 O) 1.87 2.02 -14.2 -14.3 -14.8 -15.5 0.71", "68 (4 O) 1.82 1.89 25.1 25.1 25.9 27.5 0.93", "69 (4 O) 1.83 1.87 -14.4 -14.3 -14.9 -15.8 0.87", "70 (5 O) 1.85 2.28 17.7 17.8 18.3 19.7 0.92", "71 (5 O) 1.88 2.04 8.5 8.4 8.7 9.2 0.82"], "mean_size_of_C_Q_MHz": {"all": {"r²SCAN": 15.2, "LAK": 15.2, "HSE06": 15.7, "semicore r²SCAN": 16.4}, "the 10 with 4 O": {"r²SCAN": 15.7, "LAK": 15.7, "HSE06": 16.3, "semicore r²SCAN": 17.1}, "the 6 with 5 O": {"r²SCAN": 15.1, "LAK": 15.2, "HSE06": 15.6, "semicore r²SCAN": 16.4}}}, "¹⁷O": {"columns": "the atom (and its neighbours), its shortest and longest bonds in Å, C_Q in MHz in r²SCAN, LAK, HSE06 and semicore r²SCAN, and η in r²SCAN", "rows": ["72 (In4) 2.12 2.24 -1.40 1.28 -1.51 -1.40 0.98", "73 (In2Ga2) 1.84 2.36 -2.61 -2.44 -2.72 -2.63 0.65", "74 (Ga4) 1.88 2.28 1.29 1.28 1.28 1.29 0.89", "75 (In3) 2.06 2.13 4.59 4.25 4.83 4.58 0.16", "76 (In4) 2.14 2.25 -1.96 -1.86 -2.07 -1.96 0.86", "77 (In2Ga) 1.88 2.14 4.62 4.25 4.91 4.62 0.78", "78 (In2Ga) 1.82 2.17 6.24 5.84 6.49 6.24 0.03", "79 (In3Ga) 1.92 2.33 -1.37 -1.26 -1.46 -1.37 0.95", "80 (In2Ga) 1.81 2.13 5.34 4.99 5.55 5.34 0.66", "81 (In3) 2.04 2.09 4.33 3.93 4.64 4.34 0.31", "82 (In3) 2.07 2.12 4.28 3.90 4.54 4.29 0.42", "83 (In4) 2.14 2.31 -3.04 -2.90 -3.19 -3.03 0.45", "84 (In2Ga) 1.90 2.29 4.72 4.31 5.05 4.74 0.69", "85 (In3Ga) 1.93 2.46 -3.01 -2.88 -3.11 -3.00 0.95", "86 (In3Ga) 1.98 2.32 3.07 2.99 3.13 3.05 0.31", "87 (In4) 2.08 2.25 -2.01 -1.86 -2.16 -1.99 0.75", "88 (In2Ga) 1.83 2.17 4.98 4.64 5.20 4.98 0.54", "89 (In4) 2.15 2.28 2.98 2.76 3.22 2.98 0.48", "90 (In3) 2.02 2.10 6.67 6.24 6.92 6.66 0.47", "91 (In3Ga) 1.98 2.37 -2.35 2.18 -2.52 -2.33 0.99", "92 (In3Ga) 2.05 2.16 -1.80 -1.75 -1.87 -1.80 0.52", "93 (In2Ga) 1.83 2.20 -3.49 -3.26 -3.64 -3.51 0.92", "94 (In3Ga) 1.89 2.28 1.59 1.52 1.64 1.60 0.29", "95 (In3Ga) 1.83 2.30 -2.66 -2.50 -2.78 -2.67 0.67", "96 (In4) 2.07 2.25 2.83 2.67 2.95 2.83 0.28", "97 (InGa2) 1.85 2.19 6.42 6.14 6.60 6.44 0.31", "98 (In3) 2.11 2.17 4.44 4.09 4.72 4.44 0.57", "99 (In4) 2.16 2.32 2.62 2.51 2.71 2.61 0.51", "100 (In2Ga2) 1.87 2.45 2.94 2.87 2.97 2.95 0.62", "101 (In3) 2.10 2.16 3.95 3.67 4.12 3.95 0.19", "102 (In3Ga) 1.91 2.49 -1.09 -0.97 -1.16 -1.08 0.71", "103 (In4) 2.11 2.23 2.49 2.37 2.58 2.44 0.73", "104 (In4) 2.14 2.15 -2.01 -1.91 -2.09 -2.01 0.80", "105 (In3) 2.00 2.13 4.92 4.41 5.26 4.93 0.61", "106 (In4) 2.09 2.56 -2.39 -2.15 -2.60 -2.37 0.96", "107 (In3Ga) 2.04 2.24 -2.55 -2.43 -2.63 -2.55 0.85", "108 (In2Ga2) 1.88 2.29 -2.70 -2.62 -2.76 -2.71 0.93", "109 (In3Ga) 2.02 2.37 2.46 2.42 2.45 2.46 0.44", "110 (In4) 2.18 2.35 2.36 2.29 2.43 2.35 0.90", "111 (In3) 2.07 2.15 4.60 4.12 4.92 4.58 0.46", "112 (In4) 2.19 2.36 -2.72 -2.53 -2.92 -2.73 0.22", "113 (In4) 2.09 2.34 2.76 2.47 3.00 2.76 0.68", "114 (In2Ga) 1.87 2.11 3.47 3.12 3.70 3.48 0.66", "115 (In2Ga) 1.82 2.15 5.48 5.08 5.70 5.48 0.46", "116 (In2Ga2) 1.89 2.32 -2.23 -2.09 -2.31 -2.23 0.92", "117 (Ga2) 1.81 1.85 -4.08 -3.87 -4.25 -4.09 0.82", "118 (In3Ga) 1.92 2.23 1.61 1.52 1.64 1.60 0.90", "119 (In2Ga) 1.78 2.18 5.91 5.50 6.15 5.91 0.21", "120 (In3Ga) 2.12 2.21 -3.43 -3.27 -3.56 -3.41 0.46", "121 (In3) 2.08 2.24 4.97 4.54 5.30 4.97 0.23", "122 (In3) 2.04 2.15 5.80 5.35 6.12 5.79 0.34", "123 (In3Ga) 1.94 2.29 -1.63 -1.50 -1.72 -1.59 0.61", "124 (In2Ga) 1.87 2.24 4.12 3.78 4.38 4.13 0.77", "125 (InGa2) 1.83 2.21 5.92 5.53 6.14 5.93 0.44", "126 (InGa2) 1.87 2.09 5.56 5.21 5.80 5.56 0.29", "127 (In4) 2.07 2.32 1.96 1.95 1.95 1.95 0.93", "128 (In3) 2.04 2.14 4.99 4.64 5.22 4.97 0.47", "129 (In4) 2.08 2.36 1.51 1.41 1.59 1.50 0.73", "130 (In4) 2.14 2.27 -1.97 -1.83 -2.07 -1.96 0.88", "131 (In2Ga2) 1.87 2.35 3.28 3.16 3.34 3.29 0.45", "132 (In2Ga) 1.85 2.13 4.95 4.57 5.25 4.96 0.71", "133 (In3) 2.04 2.15 -4.82 -4.43 -5.09 -4.80 0.91", "134 (In3Ga) 1.85 2.64 2.99 2.77 3.17 2.99 0.09", "135 (In2Ga) 1.90 2.10 5.29 4.96 5.50 5.29 0.38", "136 (In2Ga) 1.89 2.21 4.04 3.73 4.29 4.05 0.61", "137 (In4) 2.15 2.29 2.41 2.19 2.61 2.42 0.17", "138 (In2Ga2) 2.00 2.16 -1.63 -1.51 -1.75 -1.63 0.80", "139 (In2Ga) 1.85 2.13 5.27 4.92 5.50 5.27 0.43", "140 (In2Ga) 1.82 2.12 2.76 2.47 2.96 2.77 0.33", "141 (In2Ga) 1.84 2.25 4.39 3.99 4.69 4.40 0.63", "142 (In4) 2.10 2.28 2.73 2.56 2.86 2.70 0.71", "143 (In3Ga) 1.98 2.26 -2.47 -2.37 -2.55 -2.46 0.79", "144 (In4) 2.11 2.19 -1.95 -1.96 -1.92 -1.94 0.56", "145 (In2Ga) 1.82 2.17 4.47 4.13 4.72 4.48 0.73", "146 (In3Ga) 1.90 2.34 1.93 1.90 1.94 1.92 0.64", "147 (In3) 2.02 2.26 5.33 4.86 5.63 5.32 0.49", "148 (In2Ga) 1.90 2.19 4.88 4.56 5.13 4.89 0.47", "149 (In3) 2.06 2.19 5.21 4.89 5.44 5.20 0.19", "150 (In3) 2.03 2.16 5.89 5.42 6.18 5.86 0.30", "151 (In2Ga) 1.91 2.12 4.81 4.48 5.01 4.81 0.20", "152 (In3Ga) 2.06 2.22 1.80 1.65 1.89 1.80 0.49", "153 (In4) 2.11 2.28 -1.27 -1.14 -1.36 -1.26 0.48", "154 (InGa2) 1.88 2.11 2.88 2.69 3.07 2.89 0.46", "155 (In3) 2.05 2.13 4.76 4.44 5.00 4.74 0.27", "156 (In2Ga2) 1.84 2.31 -2.13 -2.03 -2.21 -2.13 0.74", "157 (In3) 2.09 2.14 5.27 4.86 5.55 5.26 0.38", "158 (In4) 2.15 2.19 -2.20 -2.08 -2.32 -2.19 0.78", "159 (In2Ga) 1.85 2.16 5.06 4.66 5.32 5.05 0.18", "160 (In4) 2.15 2.37 -2.30 -2.17 -2.43 -2.27 0.34", "161 (In4) 2.17 2.31 -1.75 -1.55 -1.89 -1.73 0.73", "162 (InGa2) 1.84 2.15 4.28 3.99 4.49 4.29 0.47", "163 (In3Ga) 1.88 2.28 -3.37 -3.24 -3.44 -3.36 0.48", "164 (In2Ga2) 1.97 2.33 1.06 0.96 1.12 1.06 0.67", "165 (In4) 2.10 2.33 1.55 1.46 1.64 1.53 0.26", "166 (In2Ga) 1.88 2.11 4.29 3.92 4.56 4.28 0.36", "167 (In4) 2.17 2.53 3.39 3.22 3.53 3.37 0.62", "168 (In4) 2.14 2.37 2.18 2.02 2.32 2.16 0.60", "169 (In3) 2.14 2.28 -3.24 -3.06 3.42 3.25 1.00", "170 (InGa2) 1.84 2.12 4.51 4.22 4.67 4.51 0.59", "171 (In3Ga) 2.04 2.21 1.83 1.72 1.94 1.83 0.78", "172 (In3Ga) 1.97 2.32 2.39 2.23 2.52 2.40 0.55", "173 (InGa2) 1.83 2.17 4.66 4.24 4.91 4.67 0.87", "174 (In2Ga) 1.84 2.14 4.61 4.29 4.83 4.61 0.23", "175 (InGa2) 1.86 2.24 3.84 3.69 3.92 3.86 0.45", "176 (In3Ga) 1.86 2.27 -1.63 -1.60 -1.66 -1.64 0.39", "177 (In4) 2.02 2.24 -2.35 -2.23 -2.45 -2.33 0.59", "178 (In3) 2.06 2.11 4.61 4.22 4.92 4.59 0.49", "179 (In2Ga) 1.82 2.26 4.94 4.62 5.16 4.95 0.60"], "mean_size_of_C_Q_MHz": {"all": {"r²SCAN": 3.43, "LAK": 3.2, "HSE06": 3.6, "semicore r²SCAN": 3.43}, "the 50 with 3 metals": {"r²SCAN": 4.78, "LAK": 4.42, "HSE06": 5.02, "semicore r²SCAN": 4.78}, "the 57 with 4 metals": {"r²SCAN": 2.25, "LAK": 2.12, "HSE06": 2.34, "semicore r²SCAN": 2.24}}}, "run_times": ["r²SCAN ground state, with core levels and field gradients, in VASP (180 atoms): 853 s on 16 vCPUs (AMD EPYC).", "LAK ground state, with core levels and field gradients, in VASP (180 atoms): 806 s on 16 vCPUs (AMD EPYC).", "HSE06 ground state, with core levels and field gradients, in VASP (180 atoms): 2,028 s on 16 vCPUs (Intel Xeon).", "semicore r²SCAN ground state, with core levels and field gradients, in VASP (180 atoms): 1,715 s on 16 vCPUs (AMD EPYC)."]}